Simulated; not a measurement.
{"material": "β-Al₀.₂₅Ga₁.₇₅O₃/β-Al₁.₂₅In₀.₂₅Ga₀.₅O₃ on β-Al₀.₂₅Ga₁.₇₅O₃(−201)", "family": "junctions of β-Ga₂O₃'s alloys", "design": {"substrate": "beta-Al0.25Ga1.75O3", "face": "-201", "first": "beta-Al0.25Ga1.75O3", "second": "beta-Al1.25In0.25Ga0.5O3"}, "junction": "β-Al₀.₂₅Ga₁.₇₅O₃/β-Al₁.₂₅In₀.₂₅Ga₀.₅O₃ on β-Al₀.₂₅Ga₁.₇₅O₃(−201)", "structure": "β-gallia", "substrate": "β-Al₀.₂₅Ga₁.₇₅O₃", "face": "(−201)", "method": {"program": "dft", "version": "0.2.0 for most permittivities and relaxations of superlattices", "settings": "PAW at 520 eV. Each layer is relaxed in r²SCAN as a strained bulk crystal. Its band edges are those of a dielectric-dependent hybrid, which is PBE0 with its share of exact exchange set once to the inverse of the layer's electronic permittivity in r²SCAN. r²SCAN adds the shifts from a finer k-mesh and from spin–orbit coupling. The potentials at the atoms of an r²SCAN superlattice line up the two layers, whose middles are held while the interfaces relax, and the barriers are the mean of its two interfaces'."}, "check_against_measurements": {"summary": "The barrier for electrons was compared with 10 measured junctions of β-(Al,Ga)₂O₃ on β-Ga₂O₃ (Bhuiyan et al., 2020, 2021 and 2023; Wakabayashi et al., 2018), each a valence offset from photoemission plus measured gaps, with up to 52% Al, which was rounded to eighths. Its mean error was 0.07 eV in a value and 0.12 eV in a change between two junctions, but nine of the ten come from one laboratory and are uncertain by 0.15 to 0.2 eV, and four are on (100), which isn't offered here since its calculated value depends by up to 0.2 eV on where the alloy's cell is cut. The barrier for holes, on which the type of alignment rests, failed its check, and the face's effect, alloys with In or more Al, other substrates and the gaps are unchecked.", "properties": {"barrier for electrons": {"bar": "met", "least_change_taken_as_resolved": "0.2 eV"}}, "failed": {"barrier for holes": "an error in a change of 0.133 eV, against a bar of 0.06 and 0.125 for predicting no change"}}, "warnings": "An alloy is one small ordered cell, the interfaces are undoped, and the atoms don't vibrate. Whether a layer could be grown, or would relax its strain, separate or take another structure, is untested.", "definitions": "The barrier for electrons is the second layer's conduction edge less the first's, and that for holes is the first's valence edge less the second's. Of the four methods, the last is the result, and the only one that the check against measurements speaks of. The substrate only sets the lattice in the plane. Strain is positive under tension, against a lattice that in an alloy is interpolated linearly between calculated ones.", "barriers_from_the_first_layer_into_the_second_eV": {"r²SCAN": {"electrons": 0.571, "holes": -0.147}, "HSE06": {"electrons": 0.5, "holes": -0.121}, "dielectric-dependent hybrid": {"electrons": 0.602, "holes": 0.084}, "that hybrid with spin–orbit coupling": {"electrons": 0.602, "holes": 0.083}}, "calculated_alignment": "between straddling and staggered, as one barrier is under 0.1 eV", "layers": [{"material": "β-Al₀.₂₅Ga₁.₇₅O₃", "is_an_ordered_model_of_an_alloy": true, "strains_along_the_cell_vectors_in_the_plane_percent": [0.0, 0.0], "principal_strains_in_the_plane_percent": [0.0, 0.0], "strain_along_the_growth_percent": -0.02, "mean_bonds_A": {"Al–O": 1.944, "Ga–O": 1.994, "Ga–O in tetrahedra": 1.844}, "electronic_permittivity_r2scan": 3.66, "share_of_exact_exchange": 0.273, "orbitals_of_the_edges_r2scan": {"valence": {"O 2p": 0.985, "Ga 4p": 0.006, "Ga 3d": 0.006}, "conduction": {"O 2s": 0.314, "O 2p": 0.026, "Al 3s": 0.04, "Ga 4s": 0.607, "Ga 4p": 0.013}}, "gap_eV": {"r²SCAN": 3.2, "HSE06": 4.341, "dielectric-dependent hybrid": 5.305, "that hybrid with spin–orbit coupling": 5.306}, "structure_before_relaxing_A": {"symbols": ["O", "O", "O", "O", "O", "O", "O", "O", "O", "O", "O", "O", "Al", "Ga", "Ga", "Ga", "Ga", "Ga", "Ga", "Ga"], "cell": [[14.667511, 0.0, 0.0], [0.0, 3.023, 0.0], [3.412467, 0.0, 4.671327]], "positions": [[3.277985, 0.0, 1.013678], [10.61174, 1.5115, 1.013678], [12.998115, 0.0, 1.027692], [5.664359, 1.5115, 1.027692], [8.179389, 0.0, 1.237902], [15.513145, 1.5115, 1.237902], [9.900589, 0.0, 3.433425], [2.566833, 1.5115, 3.433425], [5.081864, 0.0, 3.643635], [12.415619, 1.5115, 3.643635], [14.801993, 0.0, 3.657649], [7.468238, 1.5115, 3.657649], [5.007429, 0.0, 0.028028], [12.341184, 1.5115, 0.028028], [13.07255, 0.0, 4.643299], [5.738794, 1.5115, 4.643299], [14.661235, 0.0, 1.798461], [7.327479, 1.5115, 1.798461], [3.418743, 0.0, 2.872866], [10.752499, 1.5115, 2.872866]]}, "structure_after_relaxing_A": {"symbols": ["O", "O", "O", "O", "O", "O", "O", "O", "O", "O", "O", "O", "Al", "Ga", "Ga", "Ga", "Ga", "Ga", "Ga", "Ga"], "cell": [[14.667511, 0.0, 0.0], [0.0, 3.023, 0.0], [3.418365, 0.0, 4.670332]], "positions": [[3.348426, 0.0, 0.992614], [10.602073, 1.5115, 1.027142], [13.016081, 0.0, 1.026206], [5.652694, 1.5115, 0.965812], [8.155614, -0.0, 1.240711], [15.542007, 1.5115, 1.22541], [9.848646, -0.0, 3.478778], [2.58586, 1.5115, 3.43336], [5.116913, 0.0, 3.625175], [12.385878, 1.5115, 3.645268], [14.798627, 0.0, 3.661733], [7.510431, 1.5115, 3.672366], [5.010356, -0.0, 0.008411], [12.346613, 1.5115, 0.019455], [13.047528, -0.0, 4.664963], [5.772477, 1.5115, 4.653606], [14.671639, 0.0, 1.803417], [7.281745, 1.5115, 1.811604], [3.452459, 0.0, 2.855527], [10.712692, 1.5115, 2.891764]]}}, {"material": "β-Al₁.₂₅In₀.₂₅Ga₀.₅O₃", "is_an_ordered_model_of_an_alloy": true, "strains_along_the_cell_vectors_in_the_plane_percent": [0.11, 0.6], "principal_strains_in_the_plane_percent": [0.11, 0.6], "strain_along_the_growth_percent": -0.21, "mean_bonds_A": {"In–O": 2.128, "Al–O": 1.954, "Al–O in tetrahedra": 1.784, "Ga–O in tetrahedra": 1.839}, "electronic_permittivity_r2scan": 3.31, "share_of_exact_exchange": 0.302, "orbitals_of_the_edges_r2scan": {"valence": {"O 2p": 0.978, "Al 3p": 0.013}, "conduction": {"O 2s": 0.278, "O 2p": 0.114, "In 5s": 0.177, "In 5p": 0.007, "Al 3s": 0.155, "Al 3p": 0.015, "Ga 4s": 0.251}}, "gap_eV": {"r²SCAN": 3.623, "HSE06": 4.72, "dielectric-dependent hybrid": 5.991, "that hybrid with spin–orbit coupling": 5.991}, "structure_before_relaxing_A": {"symbols": ["O", "O", "O", "O", "O", "O", "O", "O", "O", "O", "O", "O", "In", "Al", "Al", "Al", "Al", "Ga", "Al", "Ga"], "cell": [[14.667511, 0.0, 0.0], [0.0, 3.023, 0.0], [3.384858, 0.0, 4.624363]], "positions": [[3.271994, 0.0, 1.003487], [10.605749, 1.5115, 1.003487], [12.992041, 0.0, 1.01736], [5.658285, 1.5115, 1.01736], [8.172073, 0.0, 1.225456], [15.505829, 1.5115, 1.225456], [9.880296, 0.0, 3.398906], [2.546541, 1.5115, 3.398906], [5.060329, 0.0, 3.607003], [12.394084, 1.5115, 3.607003], [14.780376, 0.0, 3.620876], [7.44662, 1.5115, 3.620876], [5.007263, 0.0, 0.027746], [12.341019, 1.5115, 0.027746], [13.045106, 0.0, 4.596616], [5.711351, 1.5115, 4.596616], [14.650606, 0.0, 1.78038], [7.31685, 1.5115, 1.78038], [3.401764, 0.0, 2.843983], [10.735519, 1.5115, 2.843983]]}, "structure_after_relaxing_A": {"symbols": ["O", "O", "O", "O", "O", "O", "O", "O", "O", "O", "O", "O", "In", "Al", "Al", "Al", "Al", "Ga", "Al", "Ga"], "cell": [[14.667511, 0.0, 0.0], [0.0, 3.023, 0.0], [3.432849, 0.0, 4.624298]], "positions": [[3.063874, 0.0, 1.091404], [10.728436, 1.5115, 0.921674], [13.039318, 0.0, 0.947871], [5.74362, 1.5115, 1.186516], [8.35533, 0.0, 1.190047], [15.389571, 1.5115, 1.258801], [10.092794, 0.0, 3.336589], [2.543973, 1.5115, 3.39639], [4.875925, 0.0, 3.727209], [12.567865, 1.5115, 3.643012], [14.845532, 0.0, 3.574613], [7.26524, 1.5115, 3.595305], [4.970271, 0.0, 0.010924], [12.378379, 1.5115, -0.036198], [13.224576, 0.0, 4.586996], [5.561297, 1.5115, 4.645851], [14.621763, 0.0, 1.77045], [7.455974, 1.5115, 1.742646], [3.314888, 0.0, 2.881887], [10.964971, 1.5115, 2.770991]]}}], "superlattice": {"thicknesses_A": {"β-Al₀.₂₅Ga₁.₇₅O₃": 14.0, "β-Al₁.₂₅In₀.₂₅Ga₀.₅O₃": 13.9}, "atoms_held": [1, 4, 7, 10, 13, 16, 19, 22, 25, 28, 31, 34, 37, 40, 43, 46, 49, 52, 55, 58, 61, 64, 67, 70, 73, 76, 79, 82, 85, 88, 91, 94, 97, 100, 103, 106, 109, 112, 115, 118], "structure_before_relaxing_A": {"symbols": ["O", "O", "O", "O", "O", "O", "O", "O", "O", "O", "O", "O", "O", "O", "O", "O", "O", "O", "O", "O", "O", "O", "O", "O", "O", "O", "O", "O", "O", "O", "O", "O", "O", "O", "O", "O", "Al", "Al", "Al", "Ga", "Ga", "Ga", "Ga", "Ga", "Ga", "Ga", "Ga", "Ga", "Ga", "Ga", "Ga", "Ga", "Ga", "Ga", "Ga", "Ga", "Ga", "Ga", "Ga", "Ga", "O", "O", "O", "O", "O", "O", "O", "O", "O", "O", "O", "O", "O", "O", "O", "O", "O", "O", "O", "O", "O", "O", "O", "O", "O", "O", "O", "O", "O", "O", "O", "O", "O", "O", "O", "O", "In", "In", "In", "Al", "Al", "Al", "Al", "Al", "Al", "Al", "Al", "Al", "Al", "Al", "Al", "Ga", "Ga", "Ga", "Al", "Al", "Al", "Ga", "Ga", "Ga"], "cell": [[14.667511, 0.0, 0.0], [0.0, 3.023, 0.0], [5.886131, 0.0, 27.88389]], "positions": [[3.348426, 0.0, 0.992614], [6.766791, 0.0, 5.662946], [10.185156, 0.0, 10.333278], [10.602073, 1.5115, 1.027142], [14.020438, 1.5115, 5.697474], [2.771292, 1.5115, 10.367806], [13.016081, 0.0, 1.026206], [1.766935, 0.0, 5.696538], [5.1853, 0.0, 10.36687], [5.652694, 1.5115, 0.965812], [9.071059, 1.5115, 5.636144], [12.489424, 1.5115, 10.306476], [8.155614, 0.0, 1.240711], [11.573979, 0.0, 5.911043], [14.992344, 0.0, 10.581375], [0.874496, 1.5115, 1.22541], [4.292861, 1.5115, 5.895742], [7.711226, 1.5115, 10.566074], [9.848646, 0.0, 3.478778], [13.267011, 0.0, 8.14911], [16.685376, 0.0, 12.819442], [2.58586, 1.5115, 3.43336], [6.004225, 1.5115, 8.103692], [9.42259, 1.5115, 12.774024], [5.116913, 0.0, 3.625175], [8.535278, 0.0, 8.295507], [11.953643, 0.0, 12.965839], [12.385878, 1.5115, 3.645268], [15.804243, 1.5115, 8.3156], [4.555097, 1.5115, 12.985932], [14.798627, 0.0, 3.661733], [3.549481, 0.0, 8.332065], [6.967846, 0.0, 13.002397], [7.510431, 1.5115, 3.672366], [10.928796, 1.5115, 8.342698], [14.347161, 1.5115, 13.01303], [5.010356, 0.0, 0.008411], [8.428721, 0.0, 4.678743], [11.847086, 0.0, 9.349075], [12.346613, 1.5115, 0.019455], [1.097467, 1.5115, 4.689787], [4.515832, 1.5115, 9.360119], [13.047528, 0.0, 4.664963], [16.465893, 0.0, 9.335295], [5.216747, 0.0, 14.005627], [5.772477, 1.5115, 4.653606], [9.190842, 1.5115, 9.323938], [12.609207, 1.5115, 13.99427], [14.671639, 0.0, 1.803417], [3.422493, 0.0, 6.473749], [6.840858, 0.0, 11.144081], [7.281745, 1.5115, 1.811604], [10.70011, 1.5115, 6.481936], [14.118475, 1.5115, 11.152268], [3.452459, 0.0, 2.855527], [6.870824, 0.0, 7.525859], [10.289189, 0.0, 12.196191], [10.712692, 1.5115, 2.891764], [14.131057, 1.5115, 7.562096], [2.881911, 1.5115, 12.232428], [13.318969, 0.0, 15.1024], [16.751818, 0.0, 19.726698], [5.517156, 0.0, 24.350996], [6.31602, 1.5115, 14.93267], [9.748869, 1.5115, 19.556968], [13.181718, 1.5115, 24.181266], [8.626902, 0.0, 14.958867], [12.059751, 0.0, 19.583165], [15.4926, 0.0, 24.207463], [15.998715, 1.5115, 15.197512], [4.764053, 1.5115, 19.82181], [8.196902, 1.5115, 24.446108], [3.942914, 0.0, 15.201043], [7.375763, 0.0, 19.825341], [10.808612, 0.0, 24.449639], [10.977155, 1.5115, 15.269797], [14.410004, 1.5115, 19.894095], [17.842853, 1.5115, 24.518393], [5.680378, 0.0, 17.347585], [9.113227, 0.0, 21.971883], [12.546076, 0.0, 26.596181], [12.799068, 1.5115, 17.407386], [16.231917, 1.5115, 22.031684], [19.664766, 1.5115, 26.655982], [15.13102, 0.0, 17.738205], [18.563869, 0.0, 22.362503], [7.329207, 0.0, 26.986801], [8.155449, 1.5115, 17.654008], [11.588298, 1.5115, 22.278306], [15.021147, 1.5115, 26.902604], [10.433116, 0.0, 17.585609], [13.865965, 0.0, 22.209907], [17.298814, 0.0, 26.834205], [17.520335, 1.5115, 17.606301], [6.285673, 1.5115, 22.230599], [9.718522, 1.5115, 26.854897], [15.225366, 0.0, 14.02192], [3.990704, 0.0, 18.646218], [7.423553, 0.0, 23.270516], [7.965963, 1.5115, 13.974798], [11.398812, 1.5115, 18.599096], [14.831661, 1.5115, 23.223394], [8.81216, 0.0, 18.597992], [12.245009, 0.0, 23.22229], [15.677858, 0.0, 27.846588], [15.816392, 1.5115, 18.656847], [19.249241, 1.5115, 23.281145], [2.128448, 1.5115, 0.021553], [10.209347, 0.0, 15.781446], [13.642196, 0.0, 20.405744], [17.075045, 0.0, 25.030042], [17.711069, 1.5115, 15.753642], [6.476407, 1.5115, 20.37794], [9.909256, 1.5115, 25.002238], [13.569983, 0.0, 16.892883], [17.002832, 0.0, 21.517181], [5.76817, 0.0, 26.141479], [6.552555, 1.5115, 16.781987], [9.985404, 1.5115, 21.406285], [13.418253, 1.5115, 26.030583]]}, "structure_after_relaxing_A": {"symbols": ["O", "O", "O", "O", "O", "O", "O", "O", "O", "O", "O", "O", "O", "O", "O", "O", "O", "O", "O", "O", "O", "O", "O", "O", "O", "O", "O", "O", "O", "O", "O", "O", "O", "O", "O", "O", "Al", "Al", "Al", "Ga", "Ga", "Ga", "Ga", "Ga", "Ga", "Ga", "Ga", "Ga", "Ga", "Ga", "Ga", "Ga", "Ga", "Ga", "Ga", "Ga", "Ga", "Ga", "Ga", "Ga", "O", "O", "O", "O", "O", "O", "O", "O", "O", "O", "O", "O", "O", "O", "O", "O", "O", "O", "O", "O", "O", "O", "O", "O", "O", "O", "O", "O", "O", "O", "O", "O", "O", "O", "O", "O", "In", "In", "In", "Al", "Al", "Al", "Al", "Al", "Al", "Al", "Al", "Al", "Al", "Al", "Al", "Ga", "Ga", "Ga", "Al", "Al", "Al", "Ga", "Ga", "Ga"], "cell": [[14.667511, 0.0, 0.0], [0.0, 3.023, 0.0], [5.886131, 0.0, 27.88389]], "positions": [[3.287118, 0.0, 0.949229], [6.766791, 0.0, 5.662946], [10.170867, -0.0, 10.331732], [10.560426, 1.5115, 0.993289], [14.020438, 1.5115, 5.697474], [2.789584, 1.5115, 10.316893], [13.004496, 0.0, 1.002153], [1.766935, 0.0, 5.696538], [5.170434, -0.0, 10.385529], [5.657423, 1.5115, 0.972733], [9.071059, 1.5115, 5.636144], [12.458018, 1.5115, 10.282261], [8.202845, 0.0, 1.194645], [11.573979, 0.0, 5.911043], [15.005304, -0.0, 10.606238], [0.910454, 1.5115, 1.213974], [4.292861, 1.5115, 5.895742], [7.69396, 1.5115, 10.539365], [9.845592, 0.0, 3.468186], [13.267011, 0.0, 8.14911], [16.930178, 0.0, 12.72925], [2.58446, 1.5115, 3.433476], [6.004225, 1.5115, 8.103692], [9.359394, 1.5115, 12.7637], [5.092782, -0.0, 3.613179], [8.535278, 0.0, 8.295507], [11.824883, -0.0, 13.048185], [12.370357, 1.5115, 3.638401], [15.804243, 1.5115, 8.3156], [4.723972, 1.5115, 12.966138], [14.790967, 0.0, 3.645308], [3.549481, 0.0, 8.332065], [7.087957, 0.0, 12.994603], [7.507952, 1.5115, 3.65336], [10.928796, 1.5115, 8.342698], [14.127044, 1.5115, 12.942703], [4.981876, -0.0, 0.029833], [8.428721, 0.0, 4.678743], [11.824795, 0.0, 9.325834], [12.315141, 1.5115, -0.009657], [1.097467, 1.5115, 4.689787], [4.522381, 1.5115, 9.328195], [13.045277, 0.0, 4.645244], [16.465893, 0.0, 9.335295], [5.361032, 0.0, 13.990455], [5.758858, 1.5115, 4.626441], [9.190842, 1.5115, 9.323938], [12.44071, 1.5115, 14.085717], [14.684148, 0.0, 1.768776], [3.422493, 0.0, 6.473749], [6.843811, -0.0, 11.148651], [7.318899, 1.5115, 1.778441], [10.70011, 1.5115, 6.481936], [14.080674, 1.5115, 11.090214], [3.426964, 0.0, 2.816552], [6.870824, 0.0, 7.525859], [10.221774, -0.0, 12.19352], [10.703815, 1.5115, 2.863073], [14.131057, 1.5115, 7.562096], [3.097433, 1.5115, 12.138736], [13.376526, -0.0, 15.145081], [16.751818, 0.0, 19.726698], [5.535628, 0.0, 24.3549], [6.353762, 1.5115, 14.968818], [9.748869, 1.5115, 19.556968], [13.166216, 1.5115, 24.23003], [8.638276, -0.0, 14.978899], [12.059751, 0.0, 19.583165], [15.5031, 0.0, 24.19267], [15.952944, 1.5115, 15.199363], [4.764053, 1.5115, 19.82181], [8.237886, 1.5115, 24.468397], [3.879063, -0.0, 15.254263], [7.375763, 0.0, 19.825341], [10.807563, 0.0, 24.423009], [10.943428, 1.5115, 15.299215], [14.410004, 1.5115, 19.894095], [17.854598, 1.5115, 24.543675], [5.681559, -0.0, 17.360911], [9.113227, 0.0, 21.971883], [12.307304, -0.0, 26.688742], [12.804387, 1.5115, 17.41386], [16.231917, 1.5115, 22.031684], [19.730709, 1.5115, 26.668199], [15.1482, -0.0, 17.757925], [18.563869, 0.0, 22.362503], [7.446064, 0.0, 26.928333], [8.169865, 1.5115, 17.65938], [11.588298, 1.5115, 22.278306], [14.856344, 1.5115, 26.9277], [10.439005, -0.0, 17.604347], [13.865965, 0.0, 22.209907], [17.170294, -0.0, 26.845244], [17.506558, 1.5115, 17.630166], [6.285673, 1.5115, 22.230599], [9.925671, 1.5115, 26.914605], [15.241121, 0.0, 13.981304], [3.990704, 0.0, 18.646218], [7.444542, -0.0, 23.291498], [7.997193, 1.5115, 14.001233], [11.398812, 1.5115, 18.599096], [14.8314, 1.5115, 23.250987], [8.816822, -0.0, 18.61773], [12.245009, 0.0, 23.22229], [15.523631, -0.0, 27.873194], [15.827539, 1.5115, 18.682161], [19.249241, 1.5115, 23.281145], [2.294475, 1.5115, -0.062456], [10.192772, -0.0, 15.819166], [13.642196, 0.0, 20.405744], [17.06395, -0.0, 25.031926], [17.647938, 1.5115, 15.785168], [6.476407, 1.5115, 20.37794], [9.957273, 1.5115, 25.048674], [13.594667, -0.0, 16.930118], [17.002832, 0.0, 21.517181], [5.835418, 0.0, 26.143847], [6.558013, 1.5115, 16.812967], [9.985404, 1.5115, 21.406285], [13.213804, 1.5115, 26.117044]]}}, "run_times": ["r²SCAN relaxation of a strained layer in the DFT code (20 atoms): 23 s on 16 vCPUs (AMD EPYC).", "r²SCAN bands and permittivity of a strained layer in the DFT code (20 atoms): 170 s on 16 vCPUs (AMD EPYC).", "r²SCAN, HSE06, dielectric-dependent hybrid and spin–orbit levels of a strained layer in the DFT code (20 atoms): 83 s on 16 vCPUs (AMD EPYC).", "r²SCAN relaxation of a strained layer in the DFT code (20 atoms): 57 s on 16 vCPUs (Intel Xeon).", "r²SCAN bands and permittivity of a strained layer in the DFT code (20 atoms): 99 s on 16 vCPUs (Intel Xeon).", "r²SCAN, HSE06, dielectric-dependent hybrid and spin–orbit levels of a strained layer in the DFT code (20 atoms): 33 s on 16 vCPUs (AMD EPYC).", "r²SCAN relaxation of the superlattice (120 atoms): 55 s on 16 vCPUs (AMD EPYC)."]}